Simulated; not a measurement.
{"formula": "In2O3", "space_group": "Ia-3", "property": "a dopant's or impurity's charge states, levels and formation energy", "of": {"defect": "Cu on In's site", "site": ["In", "8a", 0, 0, 0]}, "series": ["Guests on In's site in In2O3 (Ia-3)", "Cu on In's site in different crystals"], "results": {"r²SCAN": {"method": {"name": "r²SCAN supercell at one k-point, searched from several starting structures in PBEsol, corrected for its size, and set against HSE06's band edges", "program": "VASP 6.6.1 for the supercells and the alignment of the band edges, and our DFT code for the host's permittivities, gap in HSE06 and competing phases, with our own scripts for the search, the relaxations and the size correction", "known_error": "As it's run here, against 45 measured levels of 3d metals on a site (19 in Si or Ge), this method was 0.21 eV off on average, or 17% of the gap (101% at worst), and mostly too high, where guessing mid-gap is 24% off. Any that it didn't find in the gap (8) count as at its edge. That missed our pass mark, since it often mistook the change from one guest to another. As it's run here, 30 levels of 3d metals were 0.19 eV from measured ones on average, or 22% of their mean depth, and mostly too high. Any that it didn't find in the gap (1) count as at its edge. The tests of the method as it's run here weren't blind: the calculation, and our rules for which values count, were refined after results on those cases had been seen, though nothing was fitted to them. With earlier builds and no larger supercell, a blind test passed our mark on 28 levels of Ti to Cu, nearly all in tetrahedral semiconductors, whose depths were 0.18 eV from measured ones on average (21% of the mean depth), though both in gaps of over 3.5 eV were 0.8 eV too high. Formation energies were checked only for 8 interstitial 3d metals in Si, and were 0.43 eV (16%) from measured ones on average, and mostly too low.", "formation_energies": "They are VASP's, and aren't shifted to our DFT code's, since no repeat in that code gave one. Only one of the host's elements is set by our DFT code's formation energy of the host. VASP's PAW files here are lighter, and on 247 binary compounds such files' formation energies differed from our DFT code's by 2% on average, but by up to 0.6 eV an ion in oxides."}, "values": {"stable_charges": null, "transition_levels": null, "formation_energy_with_fermi_level_at_valence_band_top_eV": null, "formation_energy_with_fermi_level_in_mid_gap_eV": null}}, "HSE06": {"method": {"name": "HSE06 supercell at one k-point, with the atoms relaxed from where r²SCAN left them after a search in PBEsol, and also from where the other hybrid did, and corrected for its size", "program": "Our DFT code, after the semilocal runs in VASP 6.6.1, with our own scripts for the search, the relaxations and the size correction", "known_error": "As it's run here, against 45 measured levels of 3d metals on a site (19 in Si or Ge), this method was 0.18 eV off on average, or 16% of the gap (101% at worst), where guessing mid-gap is 24% off. Any that it didn't find in the gap (7) count as at its edge. That missed our pass mark, since it often mistook the change from one guest to another. As it's run here, 30 levels of 3d metals were 0.18 eV from measured ones on average, or 21% of their mean depth. Any that it didn't find in the gap (5) count as at its edge. The tests of the method as it's run here weren't blind: the calculation, and our rules for which values count, were refined after results on those cases had been seen, though nothing was fitted to them."}, "values": {"stable_charges": null, "transition_levels": null}}, "DD-RSH-CAM": {"method": {"name": "DD-RSH-CAM supercell at one k-point, with the atoms relaxed from where r²SCAN left them after a search in PBEsol, and also from where the other hybrid did, and corrected for its size", "program": "Our DFT code, after the semilocal runs in VASP 6.6.1, with our own scripts for the search, the relaxations and the size correction", "known_error": "As it's run here, against 42 measured levels of 3d metals on a site (19 in Si or Ge), this method was 0.23 eV off on average, or 19% of the gap (89% at worst), where guessing mid-gap is 24% off. Any that it didn't find in the gap (7) count as at its edge. That missed our pass mark, since it often mistook the change from one guest to another. It gave no value for 3 more. As it's run here, 27 levels of 3d metals were 0.44 eV from measured ones on average, or 51% of their mean depth. We count that as a miss. Any that it didn't find in the gap (7) count as at its edge. It gave no value for 3 more, which may be the harder ones. The tests of the method as it's run here weren't blind: the calculation, and our rules for which values count, were refined after results on those cases had been seen, though nothing was fitted to them."}, "values": {"stable_charges": null, "transition_levels": null}}}, "agreement": "No functional gave this defect settled charges or levels, so there are none to compare. At a charge of +2 their spins differ, with a net moment of 0 μB in r²SCAN, 4 μB in HSE06 and 4 μB in DD-RSH-CAM. At a charge of +1 their spins differ, with a net moment of 1 μB in r²SCAN, 3 μB in HSE06 and 3 μB in DD-RSH-CAM.", "explaining_quantities": {"about": "These are for the first supercell, and the charges that came out stable, except those whose energy is only an estimate. Each functional relaxes from the last one's structure, and stops once it's predicted to gain under 8 meV more (16 in r²SCAN, after its first step), so distances may be a few hundredths of an Å off its own minimum, or still the last one's. One k-point can split bonds that should be equal, by as much as 6% for a soft centre in a narrow gap, and so a splitting of that size doesn't show a real distortion. A guest's move off its site may be false too. Orbitals are Kohn–Sham ones at the supercell's one k-point, which misses the band edges, and count from that functional's own valence-band top with no correction for the cell's charge, so they aren't transition levels. The nearest atoms needn't all be bonded.", "host_band_edges_on_r²SCAN's_structure_with_the_mean_potentials_aligned": {"r²SCAN": {"valence_band_top_eV": 0.0, "conduction_band_bottom_eV": 1.66}, "HSE06": {"valence_band_top_eV": -0.75, "conduction_band_bottom_eV": 1.85}}, "r²SCAN": {"moments_and_shares": "within VASP's atomic spheres", "nearest_atoms_of_the_replaced_atom_Å": {"O": [2.18, 2.18, 2.18, 2.18, 2.18, 2.18]}, "by_charge": {"+2": {"is_settled": false, "nearest_atoms_Å": {"O": [1.96, 1.96, 1.96, 1.96, 1.96, 1.97]}, "guest_off_its_site_Å": 0.0, "largest_move_of_a_host_atom_Å": 0.24, "the_cell's_moment_μB": 0, "highest_filled_orbital": {"eV": -0.12, "percent_on_the_guest": 0}, "lowest_empty_orbital": {"eV": 0.29, "percent_on_the_guest": 32}}, "+1": {"is_settled": false, "nearest_atoms_Å": {"O": [1.94, 1.94, 1.98, 1.98, 2.09, 2.09]}, "guest_off_its_site_Å": 0.0, "largest_move_of_a_host_atom_Å": 0.25, "the_cell's_moment_μB": 1, "moment_on_the_guest_μB": 0.46, "highest_filled_orbital": {"eV": 0.01, "percent_on_the_guest": 18}, "lowest_empty_orbital": {"eV": 0.4, "percent_on_the_guest": 32}}, "0": {"is_settled": false, "nearest_atoms_Å": {"O": [2.05, 2.05, 2.05, 2.05, 2.06, 2.07]}, "guest_off_its_site_Å": 0.0, "largest_move_of_a_host_atom_Å": 0.14, "the_cell's_moment_μB": 2, "moment_on_the_guest_μB": 0.94, "highest_filled_orbital": {"eV": 0.11, "percent_on_the_guest": 20}, "lowest_empty_orbital": {"eV": 1.52, "percent_on_the_guest": 54}}, "-1": {"is_settled": false, "nearest_atoms_Å": {"O": [2.04, 2.04, 2.12, 2.13, 2.25, 2.25]}, "guest_off_its_site_Å": 0.01, "largest_move_of_a_host_atom_Å": 0.15, "the_cell's_moment_μB": 1, "moment_on_the_guest_μB": 0.69, "highest_filled_orbital": {"eV": 1.76, "percent_on_the_guest": 69}, "lowest_empty_orbital": {"eV": 2.62, "percent_on_the_guest": 70}}}}, "HSE06": {"moments_and_shares": "Hirshfeld's and Voronoi's, in our DFT code", "nearest_atoms_of_the_replaced_atom_Å": {"O": [2.18, 2.18, 2.18, 2.18, 2.18, 2.18]}, "by_charge": {"+1": {"is_settled": false, "nearest_atoms_Å": {"O": [1.97, 2.02, 2.03, 2.05, 2.05, 2.08]}, "guest_off_its_site_Å": 0.09, "largest_move_of_a_host_atom_Å": 0.35, "the_cell's_moment_μB": 3, "moment_on_the_guest_μB": 1.06, "highest_filled_orbital": {"eV": -0.03, "percent_on_the_guest": 0}, "lowest_empty_orbital": {"eV": 1.56, "percent_on_the_guest": 1}}, "0": {"is_settled": false, "no_atom_moved_in_this_functional": true, "nearest_atoms_Å": {"O": [2.05, 2.05, 2.05, 2.05, 2.06, 2.07]}, "guest_off_its_site_Å": 0.0, "largest_move_of_a_host_atom_Å": 0.14, "the_cell's_moment_μB": 2, "moment_on_the_guest_μB": 1.04, "highest_filled_orbital": {"eV": 0.03, "percent_on_the_guest": 0}, "lowest_empty_orbital": {"eV": 2.66, "percent_on_the_guest": 51}}, "-1": {"is_settled": false, "nearest_atoms_Å": {"O": [2.05, 2.06, 2.14, 2.14, 2.28, 2.28]}, "guest_off_its_site_Å": 0.0, "largest_move_of_a_host_atom_Å": 0.14, "the_cell's_moment_μB": 1, "moment_on_the_guest_μB": 0.78, "highest_filled_orbital": {"eV": 0.84, "percent_on_the_guest": 34}, "lowest_empty_orbital": {"eV": 3.62, "percent_on_the_guest": 1}}}}, "DD-RSH-CAM": {"moments_and_shares": "Hirshfeld's and Voronoi's, in our DFT code", "nearest_atoms_of_the_replaced_atom_Å": {"O": [2.18, 2.18, 2.18, 2.18, 2.18, 2.18]}, "by_charge": {"+2": {"is_settled": false, "nearest_atoms_Å": {"O": [1.96, 1.96, 2.0, 2.0, 2.07, 2.07]}, "guest_off_its_site_Å": 0.0, "largest_move_of_a_host_atom_Å": 0.36, "the_cell's_moment_μB": 4, "moment_on_the_guest_μB": 1.32, "highest_filled_orbital": {"eV": -0.07, "percent_on_the_guest": 0}, "lowest_empty_orbital": {"eV": 3.34, "percent_on_the_guest": 1}}, "+1": {"is_settled": false, "nearest_atoms_Å": {"O": [1.95, 2.0, 2.03, 2.04, 2.04, 2.07]}, "guest_off_its_site_Å": 0.11, "largest_move_of_a_host_atom_Å": 0.37, "the_cell's_moment_μB": 3, "moment_on_the_guest_μB": 1.34, "highest_filled_orbital": {"eV": -0.02, "percent_on_the_guest": 0}, "lowest_empty_orbital": {"eV": 3.66, "percent_on_the_guest": 1}}, "0": {"is_settled": false, "nearest_atoms_Å": {"O": [2.04, 2.04, 2.04, 2.04, 2.05, 2.05]}, "guest_off_its_site_Å": 0.0, "largest_move_of_a_host_atom_Å": 0.15, "the_cell's_moment_μB": 2, "moment_on_the_guest_μB": 1.33, "highest_filled_orbital": {"eV": 0.05, "percent_on_the_guest": 0}, "lowest_empty_orbital": {"eV": 4.64, "percent_on_the_guest": 1}}, "-1": {"is_settled": false, "nearest_atoms_Å": {"O": [2.07, 2.07, 2.15, 2.15, 2.28, 2.28]}, "guest_off_its_site_Å": 0.0, "largest_move_of_a_host_atom_Å": 0.12, "the_cell's_moment_μB": 1, "moment_on_the_guest_μB": 0.9, "highest_filled_orbital": {"eV": 0.34, "percent_on_the_guest": 11}, "lowest_empty_orbital": {"eV": 4.72, "percent_on_the_guest": 1}}}}}, "structure": {"host": {"relaxed_in": "r²SCAN", "relaxed_by": "our DFT code", "cell": {"a": 10.157}, "sites": [["In", "8a", 0, 0, 0], ["In", "24d", 0.2839, 0, 0.25], ["O", "48e", 0.0954, 0.1401, 0.6322]], "starting_structure": "a measured one from the Crystallography Open Database"}, "defect_in_r²SCAN": {"supercell_vectors_Å": [[0.0, 0.0, -10.157], [0.0, 10.157, 0.0], [10.157, 0.0, 0.0]], "the_16_nearest_atoms_from_the_guest_by_charge_Å": {"+2, not settled": [["O", -1.26, -1.26, 0.81], ["O", -0.81, 1.26, 1.26], ["O", 1.26, -0.81, 1.26], ["O", 0.81, -1.26, -1.27], ["O", -1.27, 0.81, -1.26], ["O", 1.26, 1.27, -0.82], ["In", -2.18, -0.03, 2.51], ["In", 0.04, -2.51, 2.18], ["In", 2.18, 0.04, -2.51], ["In", -2.51, 2.18, 0.03], ["In", 2.51, -2.18, -0.04], ["In", -0.03, 2.51, -2.18], ["In", -2.53, -2.88, -0.04], ["In", 2.88, 0.04, 2.53], ["In", -2.88, -0.04, -2.54], ["In", 0.04, 2.54, 2.88]], "+1, not settled": [["O", -1.25, 0.8, -1.25], ["O", 1.25, -0.8, 1.25], ["O", -1.28, -1.26, 0.83], ["O", 1.28, 1.26, -0.83], ["O", 0.88, -1.35, -1.32], ["O", -0.88, 1.35, 1.32], ["In", 0.03, -2.5, 2.16], ["In", -0.03, 2.5, -2.16], ["In", -2.5, 2.17, 0.06], ["In", 2.5, -2.17, -0.06], ["In", 2.16, 0.01, -2.51], ["In", -2.16, -0.01, 2.52], ["In", -2.87, -0.04, -2.52], ["In", 2.87, 0.04, 2.52], ["In", 2.52, 2.87, 0.03], ["In", -2.52, -2.87, -0.03]], "0, not settled": [["O", 1.29, -0.87, 1.33], ["O", -1.29, 0.87, -1.33], ["O", 1.34, 1.29, -0.87], ["O", -1.34, -1.29, 0.87], ["O", -0.88, 1.34, 1.3], ["O", 0.88, -1.34, -1.3], ["In", -0.03, 2.5, -2.15], ["In", 0.03, -2.5, 2.15], ["In", -2.5, 2.15, 0.03], ["In", 2.16, 0.02, -2.5], ["In", -2.16, -0.03, 2.5], ["In", 2.5, -2.16, -0.03], ["In", 2.86, 0.01, 2.52], ["In", -2.86, -0.02, -2.52], ["In", 2.52, 2.86, 0.02], ["In", -2.52, -2.87, -0.01]], "-1, not settled": [["O", -1.32, -1.28, 0.88], ["O", 1.32, 1.29, -0.88], ["O", 0.93, -1.39, -1.3], ["O", -0.93, 1.4, 1.31], ["O", -1.39, 1.0, -1.46], ["O", 1.39, -0.99, 1.47], ["In", 2.14, 0.02, -2.48], ["In", -2.14, -0.01, 2.49], ["In", 0.05, -2.49, 2.16], ["In", -0.04, 2.5, -2.15], ["In", 2.51, -2.15, 0.01], ["In", -2.5, 2.16, 0.0], ["In", -2.5, -2.84, 0.0], ["In", 2.5, 2.85, 0.01], ["In", 0.0, -2.51, -2.85], ["In", 0.0, 2.52, 2.86]]}}}, "notes": {"on all the methods": ["Charges from +2 to −4 were calculated, in a supercell of 80 atoms whose images lie 10.2 Å apart. There, at one mean-value k-point, away from Γ, VASP relaxed 70 defect structures with PBEsol, and then, with r²SCAN, the best at each charge that the defect held. A relaxation stops, often at its first step in the second functional, once it is predicted to gain under 4 meV more in the first or 8 meV in the second (16 after its first step), and that gain is counted. One that runs out of steps may have up to 50 meV left. The size correction (after Kumagai and Oba) uses a static permittivity of 10.5. Each of two sites of In had its own search through the charges. The numbers here are for the site In1, on which the defect costs least in r²SCAN, to within 0.05 eV, at a charge of 0.", "The levels on the other site are only for information, and are from r²SCAN's energies, counted from HSE06's valence-band top. On In2 it costs 0.19 eV more in mid-gap, and has (+2/+1) at 0.67 eV; (+1/0) at 0.92 eV; (0/−1) at 2.08 eV.", "Only the nearest neighbours are listed, so longer bonds may be left out.", "An element's sites are numbered in the order in which the structure lists them.", "Every value leaves out spin–orbit coupling, which in r²SCAN hardly changes the host's gap.", "The host was relaxed with its symmetry kept. On a coarser k-mesh that both codes took, VASP's gap with the supercell's PAW files differs from our DFT code's in HSE06 by +0.003 eV (+0.1%), and in DD-RSH-CAM by −0.003 eV (−0.1%).", "DD-RSH-CAM's share of exact exchange comes from the electronic permittivity in r²SCAN, and wasn't made self-consistent. Fitted to the screening in the random-phase approximation on r²SCAN's bands, its inverse range is 1.40 Å⁻¹.", "The search can miss a lower structure. In the quickest 59 settled defects of a random sample, twelve further random starting structures at each charge that they held lowered the least energy at some Fermi level by over 0.1 eV in 8, in r²SCAN's first supercell, and by up to 1.3 eV (26% of that gap). This record's search had no such random structures.", "To scale any error here, 0.1 eV is 3.8% of this crystal's gap in HSE06. The tests and other runs of ours that the methods' notes cite mostly used earlier builds of the programs."], "on r²SCAN": ["The band edges are HSE06's, by our DFT code, 2.6 eV apart, with the top placed by VASP. Aligned by the mean electrostatic potential, HSE06's valence-band top lies 0.75 eV below r²SCAN's, and its conduction-band bottom 0.19 eV above r²SCAN's, whose gap is 1.66 eV with the supercell's settings. Unless it is said below, a deep level stays put while those edges move, so its depth changes by that edge's shift.", "The defect's levels aren't settled, since at a charge of −2 a run didn't finish or didn't settle.", "The study goes on without counting those runs of the defect, so none of the numbers below is settled. That leaves no calculated state at a charge of −2, though one there may be stable. It may lie far lower, so any formation energy below may be far too high, and any charge beyond those that were calculated is a guess. As the Fermi level rises through the gap, the defect's charge goes from +2 to +1, then 0, then −1. (+2/+1) lies 0.43 eV above the valence-band top and 2.18 eV below the conduction-band bottom. (+1/0) lies 0.81 eV above the valence-band top and 1.80 eV below the conduction-band bottom. (0/−1) lies 2.42 eV above the valence-band top and 0.19 eV below the conduction-band bottom.", "At a charge of −1, with one unpaired electron and 70% of the atoms' spin on one Cu, it has 6 O at 2.04 to 2.25 Å, where In had 6 O at 2.18 Å. At a charge of 0, with two unpaired electrons and 49% of the atoms' spin on one Cu, it has 6 O at 2.06 Å, where In had 6 O at 2.18 Å. At a charge of +1, with one unpaired electron and 45% of the atoms' spin on one Cu, it has 6 O at 1.94 to 2.09 Å, where In had 6 O at 2.18 Å. At a charge of +2, it has 6 O at 1.96 Å, where In had 6 O at 2.18 Å.", "Formation energy, not settled: 1.29 eV with the Fermi level in mid-gap (0.06 eV at the valence-band top and 1.11 eV at the conduction-band bottom), under the conditions of growth that favour the defect most, with chemical potentials, counted from the elements at 0 K, of −0.47 eV for Cu and −2.98 eV for In, in equilibrium with O₂ gas at 1000 K and 1 bar and solid CuO from the Materials Project.", "At a charge of +1 the defect can capture an electron from the conduction-band bottom, which frees 1.80 eV. Its luminescence isn't settled, since its levels aren't, so these numbers are only for information. The atoms then move, by 1.3 amu^½ Å in mass-weighted distance, and give 0.60 eV to phonons, so the emission peaks at 1.20 eV. Of that relaxation, 0.24 eV is the correction for the cell's size, mostly for the ions' polarisation beyond it. The motion and its forces are only those within the cell. By the forces that set off that motion, the phonons' mean energy is 60 meV, and so the Huang–Rhys factor is 10. That makes the band 0.45 eV wide at half its height in the cold, and 0.49 eV at 300 K. The two states' parabolas cross 0.60 eV up, which is the classical barrier to capture without light. Any error in HSE06's gap passes into these energies.", "Where Cu has a partly filled d or f shell, its levels are less sure, since r²SCAN misplaces such a shell.", "The chemical potentials rest on energies at 0 K in r²SCAN, by our DFT code, of the elements, the host and any competing phases, each relaxed within its symmetry and searched for lower magnetic states in small cells. Those phases were picked from lists of known and predicted crystals by earlier calculations and learned potentials' estimates, so one may have been missed. Unmeasured cells that seem to be only the host with a little of the guest weren't counted."], "on HSE06": ["The defect's levels aren't settled, since at a charge of −2 a run didn't finish or didn't settle. The study goes on without counting those runs of the defect, so none of the numbers below is settled. That leaves no calculated state at a charge of −2, though one there may be stable. It may lie far lower, so any formation energy below may be far too high, and any charge beyond those that were calculated is a guess.", "Our DFT code then relaxed the perfect cell and seven of the defect's structures in HSE06, on the same lattice. The perfect cell's atoms hardly moved. The valence-band top and the gap of 2.61 eV are HSE06's by our DFT code for the crystal's own cell, whose atoms were relaxed likewise, but on a k-mesh and with its symmetry kept. That hardly changed the gap.", "At each structure's end our DFT code searched for a lower electronic state, with the net spin free. The atoms were held in that search, so it can miss a state that is lower only once they have moved. For the states that count it found none more than 0.03 eV lower.", "At a charge of +2 the defect was also relaxed from the structure and spin that it has in DD-RSH-CAM, which gave the state that counts, whose gain on relaxing is from there. At a charge of +1 the defect was also relaxed from the structure and spin that it has in DD-RSH-CAM, which gave the state that counts, whose gain on relaxing is from there.", "As the Fermi level rises through the gap, the defect's charge goes from +1 to 0, then −1. (+1/0) lies 0.28 eV above the valence-band top and 2.33 eV below the conduction-band bottom. (0/−1) lies 1.75 eV above the valence-band top and 0.85 eV below the conduction-band bottom.", "Counting from the valence-band top, the study from r²SCAN's energies, in the same gap, has (+2/+1) at 0.43 eV; (+1/0) at 0.81 eV; (0/−1) at 2.42 eV.", "At a charge of −1, with one unpaired electron and 78% of the atoms' spin on one Cu, it has 6 O at 2.05 to 2.28 Å, where In had 6 O at 2.18 Å. At a charge of 0, with two unpaired electrons and 52% of the atoms' spin on one Cu, it has 6 O at 2.06 Å, where In had 6 O at 2.18 Å. At a charge of +1, with three unpaired electrons and 64% of the atoms' spin on one Cu and one O, it has 6 O at 1.97 to 2.08 Å, where In had 6 O at 2.18 Å.", "In HSE06 some of the charge is in a band at a charge of −4, so that state is left out.", "The defect's own relaxation in HSE06 gained 0.05 eV at +2, 0.04 eV at +1, 0.00 eV at 0 and 0.03 eV at −1.", "At a charge of −1 the defect can capture a hole from the valence-band top, which frees 1.75 eV. Its luminescence isn't settled, since its levels aren't, so these numbers are only for information. The atoms then move, by 2.0 amu^½ Å in mass-weighted distance, and give 0.79 eV to phonons, so the emission peaks at 0.96 eV. Of that relaxation, 0.26 eV is the correction for the cell's size, mostly for the ions' polarisation beyond it. The motion and its forces are only those within the cell. By the forces that set off that motion, the phonons' mean energy is 50 meV, and so the Huang–Rhys factor is 16. That makes the band 0.47 eV wide at half its height in the cold, and 0.54 eV at 300 K. The two states' parabolas cross 0.29 eV up, which is the classical barrier to capture without light. Any error in HSE06's gap passes into these energies.", "Where Cu has a partly filled d or f shell, its levels are less sure, since its starting structures and spins come from semilocal functionals, and a hybrid too can misplace such a shell."], "on DD-RSH-CAM": ["The defect's levels aren't settled, since at a charge of −2 a run didn't finish or didn't settle. The study goes on without counting those runs of the defect, so none of the numbers below is settled. That leaves no calculated state at a charge of −2, though one there may be stable. It may lie far lower, so any formation energy below may be far too high, and any charge beyond those that were calculated is a guess.", "Our DFT code then relaxed the perfect cell and seven of the defect's structures in DD-RSH-CAM, on the same lattice. The perfect cell's atoms moved by up to 0.01 Å, which gained 0.03 eV, and the defect's structures were given the same moves beforehand. The valence-band top and the gap of 3.68 eV are DD-RSH-CAM's by our DFT code for the crystal's own cell, whose atoms were relaxed likewise, but on a k-mesh and with its symmetry kept. That hardly changed the gap. DD-RSH-CAM's share of exact exchange falls from 100% at short range to 23% at long range, which is the inverse of the crystal's electronic permittivity, and is half way between at 0.3 Å.", "At each structure's end our DFT code searched for a lower electronic state, with the net spin free. The atoms were held in that search, so it can miss a state that is lower only once they have moved. At a charge of +2 the state that counts is that search's, with four unpaired electrons, and lies 2.74 eV below the state with no net spin from which the search began, which is part of its gain on relaxing. At a charge of +1 the state that counts is that search's, with three unpaired electrons, and lies 0.09 eV below the state with one unpaired electron from which the search began, which is part of its gain on relaxing.", "At a charge of +2 the defect was also relaxed from the structure and spin that it has in HSE06, which gave the state that counts, whose gain on relaxing is from there. At a charge of +1 the defect was also relaxed from the structure and spin that it has in HSE06, which gave no clearly lower state that it holds tightly.", "As the Fermi level rises through the gap, the defect's charge goes from +2 to +1, then 0, then −1. (+2/+1) lies 0.98 eV above the valence-band top and 2.70 eV below the conduction-band bottom. (+1/0) lies 1.35 eV above the valence-band top and 2.33 eV below the conduction-band bottom. (0/−1) lies 1.94 eV above the valence-band top and 1.73 eV below the conduction-band bottom.", "Counting from the valence-band top, the study from r²SCAN's energies, in HSE06's gap of 2.6 eV, has (+2/+1) at 0.43 eV; (+1/0) at 0.81 eV; (0/−1) at 2.42 eV. That puts (+2/+1) 2.18 eV, (+1/0) 1.80 eV and (0/−1) 0.19 eV below HSE06's conduction-band bottom.", "At a charge of −1, with one unpaired electron and 89% of the atoms' spin on one Cu, it has 6 O at 2.07 to 2.28 Å, where In had 6 O at 2.18 Å. At a charge of 0, with two unpaired electrons and 66% of the atoms' spin on one Cu, it has 6 O at 2.04 Å, where In had 6 O at 2.18 Å. At a charge of +1, with three unpaired electrons and 75% of the atoms' spin on one Cu and one O, it has 6 O at 1.95 to 2.07 Å, where In had 6 O at 2.18 Å. At a charge of +2, with four unpaired electrons and 79% of the atoms' spin on one Cu and two O, it has 6 O at 1.96 to 2.07 Å, where In had 6 O at 2.18 Å.", "In DD-RSH-CAM some of the charge is in a band at a charge of −4, so that state is left out.", "The defect's own relaxation in DD-RSH-CAM gained 2.76 eV at +2, 0.79 eV at +1, 0.02 eV at 0 and 0.06 eV at −1.", "At a charge of −1 the defect can capture a hole from the valence-band top, which frees 1.94 eV. Its luminescence isn't settled, since its levels aren't, so these numbers are only for information. The atoms then move, by 2.0 amu^½ Å in mass-weighted distance, and give 0.99 eV to phonons, so the emission peaks at 0.95 eV. Of that relaxation, 0.26 eV is the correction for the cell's size, mostly for the ions' polarisation beyond it. The motion and its forces are only those within the cell. By the forces that set off that motion, the phonons' mean energy is 41 meV, and so the Huang–Rhys factor is 24. That makes the band 0.47 eV wide at half its height in the cold, and 0.58 eV at 300 K. The two states' parabolas cross 0.23 eV up, which is the classical barrier to capture without light. Any error in DD-RSH-CAM's gap passes into these energies.", "Where Cu has a partly filled d or f shell, its levels are less sure, since its starting structures and spins come from semilocal functionals, and a hybrid too can misplace such a shell."]}, "run_times": ["HSE06 single point, with a search for lower states, in our DFT code (80 atoms): 14 s on one H100.", "HSE06 relaxation, with a search for lower states, in our DFT code, 6 runs (80 atoms): 13 to 56 s each on one H200.", "HSE06 band edges of the host in our DFT code (40 atoms): 54 s on 16 vCPUs (AMD EPYC).", "HSE06 relaxation of the host's own cell in our DFT code (40 atoms): 105 s on 8 vCPUs (AMD EPYC).", "HSE06 band edges of the host in our DFT code (40 atoms): 225 s on 8 vCPUs (Intel Xeon).", "HSE06 relaxation, with a search for lower states, in our DFT code (80 atoms): 3,824 s on 8 vCPUs (AMD EPYC).", "HSE06 relaxation, with a search for lower states, in our DFT code (80 atoms): 19 s on one H100.", "DD-RSH-CAM single point, with a search for lower states, in our DFT code (80 atoms): 454 s on 8 vCPUs (AMD EPYC).", "DD-RSH-CAM relaxation, with a search for lower states, in our DFT code, 3 runs (80 atoms): 398 to 1,430 s each on 8 vCPUs (AMD EPYC).", "DD-RSH-CAM band edges of the host in our DFT code (40 atoms): 102 s on 16 vCPUs (AMD EPYC).", "DD-RSH-CAM relaxation of the host's own cell in our DFT code (40 atoms): 226 s on 8 vCPUs (Intel Xeon).", "DD-RSH-CAM band edges of the host in our DFT code (40 atoms): 318 s on 8 vCPUs (AMD EPYC).", "DD-RSH-CAM relaxation, with a search for lower states, in our DFT code (80 atoms): 166 s on one H100.", "DD-RSH-CAM relaxation, with a search for lower states, in our DFT code, 4 runs (80 atoms): 53 to 154 s each on one H200.", "HSE06 single point, with a search for lower states, in our DFT code (80 atoms): 21 s on one H200.", "DD-RSH-CAM single point, with a search for lower states, in our DFT code (80 atoms): 64 s on one H200."]}